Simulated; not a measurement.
{"formula": "GaAs", "space_group": "F-43m", "property": "point defect", "of": {"defect": "interstitial As"}, "method": {"name": "HSE06 supercell at one k-point, with the atoms relaxed from where r²SCAN left them after a search in PBEsol, and corrected for its size, with r²SCAN's changes of energy in a larger supercell of 128 atoms", "program": "VASP 6.6.1, with our DFT code for the band gap and the permittivities, our DFT code for the step to the valence-band top, and pydefect 0.10.1 for the correction", "known_error": "This sort of defect wasn't checked systematically, but donors' levels deeper than 0.1 eV were 0.3 eV from measured ones on average, and anion vacancies' 0.5 eV; it binds localised holes less deeply than our study in r²SCAN, by up to 2 eV in the widest gaps; those tests had no larger supercell and no relaxation in the hybrid. Any check of this hybrid's levels against measurement, here or in the notes, used r²SCAN's step from the supercell's highest filled level to the valence-band top. None was repeated with the hybrid's own step, which is used here. That step is calculated in our DFT code, and is taken to be the same in VASP."}, "notes": ["Each charge's spin was chosen in PBEsol, at a k-point that splits degenerate levels, so a higher one may be the true one. Only the nearest neighbours are listed, so longer bonds may be left out."], "caution": "Some of these results are doubtful; see the notes after them.", "structure": {"cell": {"a": 5.666}, "sites": [["Ga", "4a", 0, 0, 0], ["As", "4c", 0.25, 0.25, 0.25]], "relaxed_in": "r²SCAN", "starting_structure": "a measured one from the Crystallography Open Database"}, "values": {"host_band_gap_eV": 1.35, "stable_charges": [2, 1, 0, -1], "transition_levels": [{"charges": "+2/+1", "above_valence_band_eV": 0.06, "below_conduction_band_eV": 1.29}, {"charges": "+1/0", "above_valence_band_eV": 0.48, "below_conduction_band_eV": 0.87}, {"charges": "0/-1", "above_valence_band_eV": 0.99, "below_conduction_band_eV": 0.36}], "capture_of_a_carrier": {"charge_before": 1, "captures": "electron", "zero_phonon_line_eV": 0.87, "relaxation_energy_eV": 1.37, "mean_phonon_energy_meV": 11, "huang_rhys_factor": 125.2, "classical_barrier_to_nonradiative_capture_eV": 0.05, "emission_peak_if_radiative_eV": null, "emission_width_at_300_K_eV": null}}, "ground_state": {"method": "r²SCAN", "program": "our DFT code", "energy_above_hull_meV_per_atom": 0, "magnetic_order": "none"}, "notes_on_the_results": {"notes": ["Charges from +3 to −3 were calculated, in a supercell of 54 atoms whose images lie 12.0 Å apart. There, at one mean-value k-point, away from Γ, VASP relaxed 27 defect structures with PBEsol, and then, with r²SCAN, the best at each charge that the defect held. A relaxation stops, often at its first step in the second functional, once it is predicted to gain under 4 meV more in the first or 8 meV in the second, and that gain is counted. One that runs out of steps may have up to 50 meV left. The size correction (after Kumagai and Oba) uses a static permittivity of 13.6.", "VASP then relaxed the perfect cell and eight of the defect's structures in HSE06, on the same lattice. The perfect cell's atoms hardly moved. The valence-band top is the perfect cell's highest level, moved by HSE06's own step from its k-point to the true top, and the gap of 1.4 eV is HSE06's by our DFT code. The step from the perfect cell's highest filled level to the valence-band top is 0.21 eV, by two HSE06 runs in our DFT code on r²SCAN's structures: the perfect supercell at its one k-point, and the crystal's own cell on a k-mesh. Having only one k-point shifts that level, usually downwards through the exact exchange, and counting the step from it cancels that error.", "With r²SCAN, VASP also relaxed the states that are stable or nearly so in a larger supercell, of 128 atoms whose images lie 16.0 Å apart, and corrected them likewise. That changed their energies by −0.10 eV at +3, +0.06 eV at +2, +0.07 eV at +1, +0.22 eV at 0 and +0.15 eV at −1. HSE06 wasn't run in that cell, and its energies at those charges are given the same changes.", "As the Fermi level rises through the gap, the defect's charge goes from +2 to +1, then 0, then −1. (+2/+1) lies 0.06 eV above the valence-band top and 1.29 eV below the conduction-band bottom. (+1/0) lies 0.48 eV above the valence-band top and 0.87 eV below the conduction-band bottom. (0/−1) lies 0.99 eV above the valence-band top and 0.36 eV below the conduction-band bottom.", "Counting from the valence-band top, the study from r²SCAN's energies, in the same gap, has (+2/+1) at 0.02 eV; (+1/0) unsettled at 0.34 eV; (0/−1) at 1.02 eV. That study's energy at a charge of 0 isn't plain r²SCAN's, whose self-interaction tends to spread a carrier. The trapped hole's energy is taken from its orbital, as calculated in the same structure without that carrier.", "At a charge of −1, it has 3 Ga at 2.30 to 2.55 Å and 2 As at 2.57 to 2.79 Å, and one As atom has moved 1.4 Å away from it. At a charge of 0, with one unpaired electron and 62% of the atoms' spin on two As, it has 3 Ga at 2.34 to 2.63 Å and 1 As at 2.43 Å, and one As atom has moved 1.3 Å away from it. At a charge of +1, it has 3 As at 2.49 Å and 3 Ga at 2.59 Å. At a charge of +2, with one unpaired electron and 47% of the atoms' spin on one As, it has 3 As at 2.52 to 2.55 Å and 3 Ga at 2.61 to 2.64 Å.", "At a charge of +3 it can rearrange, but the best such structure that was found misses being stable by 0.04 eV where it comes nearest: it has 4 Ga at 2.65 to 2.73 Å and 6 As at 2.75 to 2.95 Å.", "The defect's own relaxation in HSE06 gained 0.01 eV at +3, 0.01 eV at +2, 0.00 eV at +1, 0.01 eV at 0, 0.01 eV at −1, 0.01 eV at −2 and 0.01 eV at −3. With self-interaction taken out, the study in r²SCAN traps a hole 1.02 eV from the valence-band top, at a charge of 0. Methods can differ by half an eV or more on such a carrier, even on one structure.", "At a charge of +1 the defect can capture an electron from the conduction-band bottom, which frees 0.87 eV. The atoms then move, by 15.6 amu^½ Å in mass-weighted distance, and give 1.37 eV to phonons, which is more than that, so it gives off no light. Of that relaxation, 0.02 eV is the correction for the cell's size, mostly for the ions' polarisation beyond it. The motion and its forces are only those within the cell. By the forces that set off that motion, the phonons' mean energy is 11 meV, and so the Huang–Rhys factor is 125. The two states' parabolas cross 0.05 eV up, which is the classical barrier to capture without light. Any error in HSE06's gap passes into these energies. Stiff modes rule the phonons' mean energy, so the Huang–Rhys factor is a lower bound. In our one test, HSE06 put the emission of C in GaN 0.6 eV too low.", "That near the valence-band top, and at so high a charge, (+2/+1) may not lie in the gap at all, given the error of the correction for the cell's size.", "The remaining notes are on the crystal's structure and ground state.", "At its size, the gap in r²SCAN is typically 20 to 40% too narrow, by our tests, and can be under half the real one."]}, "run_times": {"this_property": ["Our DFT code, r²SCAN single point (2 atoms, 6×6×6 k-mesh): 3 s on 4 vCPUs (AMD EPYC).", "Our DFT code, HSE06 single point with band energies (2 atoms, 7×7×7 k-mesh, bands at 1 k-point): 8 s on 16 vCPUs (AMD EPYC).", "Our DFT code, r²SCAN single point with band energies (2 atoms, 7×7×7 k-mesh, bands at 4 k-points): 4 s on 4 vCPUs (AMD EPYC).", "Our DFT code, r²SCAN DFPT Γ-point phonons, permittivity and Born charges with their ground state (2 atoms, 8×8×8 k-mesh, 8×8×8 k-mesh for the density and further k-points of its own for the field's response): 16 s on 4 vCPUs (Intel Xeon).", "pydefect, finite-size charge corrections, 49 runs: 2 to 3 s each on 4 vCPUs, summing to 1.8 min.", "Our DFT code, HSE06 single point of the perfect supercell for the step to the valence-band top (54 atoms, 1 k-point): 38 s on 16 vCPUs (Intel Xeon).", "Our DFT code, HSE06 single point with band edges for the step to the valence-band top (2 atoms, 576 k-points): 17 s on 16 vCPUs (Intel Xeon).", "Its runs, timed or not, include those on the perfect crystal, and the semilocal search for the defect's structures."]}}